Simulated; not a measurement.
{"layers_of": "CHC", "formula": "C2H", "series": "Only the coverage changes.", "face": "Ru(10-15)", "about": "Part of a network of reactions for the thermal atomic layer deposition of Ru on itself. The slab was cut from the crystal at rev-vdW-DF2's lattice (a = 2.711, c = 4.276 Å), and is 7.2 Å thick, with its lowest 50% of atoms held. It has narrow (0001) terraces, between steps of both close-packed sorts. In rev-vdW-DF2's tests of this slab with Cl, CO and an adatom, a finer k-mesh than the energies' moved an energy of adsorption by up to 0.01 eV (0.6%), a wider cell (where the site was the same) by 0.01 eV (0.6%), and more held layers by 0.13 eV (7.0%), where the percentages are of those energies' mean size.", "method": "Plane-wave PAW DFT in our DFT code. rev-vdW-DF2 made the structures and vibrations, from starts that learned potentials proposed, and r²SCAN+rVV10, optB88-vdW and RPBE are single points on those structures. optB88-vdW is close kin to rev-vdW-DF2, so their agreement shows little. RPBE has no dispersion, so it binds large fragments too weakly, to the slab and to each other. A star marks what is adsorbed. Energies are electronic, with no zero-point energy unless they say so. PET-MAD ran with D3 dispersion. The slab is Ru80, with its lowest 40 atoms held, in a cell of 1.35 nm² by 25 Å, with a dipole correction. Its k-mesh is 2×2 shifted for structures and 3×3 for energies, which are extrapolated from a Gaussian smearing of 0.2 eV. Each energy had a search for lower electronic states. rev-vdW-DF2's also tested for a magnet, and the other methods have spin only where it found one. Each layer is the lowest that was found with every copy whole and touching the slab, and with no atom of the slab over about 1.8 Å from its site. It has to repeat with the cell, so an order that doesn't fit is missed. Copies may not come within bonding distance, of about 1.25 single bonds, except by metal, Si or B atoms, or as bare P. Nothing here tests a layer against breaking up, or against a compound of the film.", "known_errors": ["Against 9 binding energies of H, O and small molecules on Ru, Rh and Ir, derived from measurements, the mean absolute error was 0.33 eV (29% of the mean size) in rev-vdW-DF2, 0.49 (43%) in r²SCAN+rVV10, 0.33 (29%) in optB88-vdW and 0.29 (25%) in RPBE. In rev-vdW-DF2, all of them were too strong. RPBE's error is mostly that of NH₃ and two alkanes, which it binds too weakly or not at all. In rev-vdW-DF2, 7 differences between them of over 0.2 eV (0.61 on average) were 25% off, and 100% had the right sign. So rev-vdW-DF2 missed our pass mark (0.2 eV and 25%, with differences under 50% off and 85% right in sign). Trends between faces are barely tested. No measured case had a halogen, a precursor or a large ligand, or was on Mo or a compound.", "Against the 7 densest layers seen in vacuum on Ru and Rh, the mean absolute error was 0.10 of a layer (17% of the mean size) in rev-vdW-DF2, 0.14 (23%) in r²SCAN+rVV10, 0.10 (17%) in optB88-vdW and 0.08 (14%) in RPBE. Ours end where one more molecule binds by under 30 kT, partly at assumed temperatures, and Cl's and Br's were 56% and 31% too dense in rev-vdW-DF2, though slow sticking may limit the measured ones. Against 2 measured falls of binding with coverage on Ru, the mean absolute error was 0.18 eV (41% of the mean size) in rev-vdW-DF2, 0.15 (34%) in r²SCAN+rVV10, 0.18 (40%) in optB88-vdW and 0.07 (16%) in RPBE. So rev-vdW-DF2 met our pass mark (20% in the layers, and 0.2 eV and 50% in the falls). No measured case was of a large ligand, or on Mo or a compound.", "For 42 random fragments and faces, a search twice as long from another seed differed by 0.010 eV a copy on average over 216 counts (4% of their mean change with coverage), and 0.24 at worst, where no atom of the slab had moved by over 0.8 Å. Where one had, it was 0.037 eV a copy on average over 69 counts (11% of their mean change with coverage), and 0.23 at worst.", "In 54 random cases with no spin in the narrower cells, VASP's r²SCAN+rVV10 gave the changes in a copy's mean energy with coverage within 0.011 eV of this program's on average (2.4% of their mean size), and 0.05 eV at worst."], "search": "At each count the learned potential PET-MAD began 80 to 112 relaxations, of ordered and random arrangements and of changes to the lowest. Another learned potential also ranked the lowest, with short anneals. DFT relaxed up to 4 of each count, and a lower one may exist.", "reaction": "2 CH4(g) → CHC* + 3.5 H2(g)", "how_to_read": "A further copy's energy is the mean for those added since the row before. Structures have z from the clean slab's highest atom. Distances between copies leave out H. Only the last listed copy vibrates, with everything else still, and it needn't be a typical one.", "clean_face_in_rev-vdW-DF2": {"sides_Å": [[12.57, 0.0], [-1.17, 10.78]], "repeats_of_its_smallest_cell": 4, "work_function_eV": 4.87, "highest_atoms_Å": "Ru 11.09 9.38 -2.29; Ru 11.38 6.69 -2.30; Ru 11.67 3.99 -2.30; Ru 11.97 1.30 -2.30; Ru 3.05 8.51 -1.58; Ru 3.34 5.82 -1.58; Ru 3.63 3.12 -1.58; Ru 3.93 0.43 -1.58; Ru 9.04 7.80 -1.49; Ru 9.34 5.10 -1.49; Ru 9.63 2.41 -1.49; Ru 8.75 10.49 -1.49; Ru 0.99 6.92 -0.91; Ru 1.29 4.23 -0.91; Ru 1.58 1.53 -0.91; Ru 0.70 9.62 -0.91; Ru 6.67 8.90 -0.76; Ru 6.97 6.21 -0.76; Ru 7.26 3.52 -0.76; Ru 7.55 0.82 -0.76; Ru 11.30 8.04 -0.15; Ru 11.60 5.35 -0.15; Ru 11.89 2.65 -0.15; Ru 11.01 10.74 -0.15; Ru 4.74 7.33 0.00; Ru 5.03 4.64 0.00; Ru 5.32 1.94 0.00; Ru 4.44 10.03 0.00"}, "layers": [{"copies": 1, "per_nm²": 0.7, "each_further_copy_eV": {"rev-vdW-DF2": 1.29, "r²SCAN+rVV10": 1.45, "optB88-vdW": 1.4, "RPBE": 2.06, "range": "0.77 eV, 50% of their mean size (0.16 eV without RPBE)", "signs": "agree"}, "in_rev-vdW-DF2": {"copies_by_their_bonds": {"C to 2 Ru; C to 3 Ru": 1}, "bonds_to_the_slab_Å": {"C–Ru": "2.02 to 2.14"}, "mean_bader_charge_e": -0.76, "work_function_eV": 4.79, "largest_move_of_a_slab_atom_Å": 0.14, "the_last_copy's_wavenumbers_cm-1": "257 354 357 421 484 624 959 1139 2948", "structure_Å": "C 9.49 1.03 -0.03; C 10.62 1.15 0.81; H 10.53 1.14 1.91"}}, {"copies": 4, "per_nm²": 3.0, "each_further_copy_eV": {"rev-vdW-DF2": 1.54, "r²SCAN+rVV10": 1.76, "optB88-vdW": 1.64, "RPBE": 2.32, "range": "0.78 eV, 43% of their mean size (0.22 eV without RPBE)", "signs": "agree"}, "mean_of_all_copies_eV": {"rev-vdW-DF2": 1.48, "r²SCAN+rVV10": 1.68, "optB88-vdW": 1.58, "RPBE": 2.25}, "in_rev-vdW-DF2": {"copies_by_their_bonds": {"C to 2 Ru; C to 3 Ru": 4}, "bonds_to_the_slab_Å": {"C–Ru": "2.01 to 2.15"}, "to_the_nearest_other_copy_Å": "5.02", "mean_bader_charge_e": -0.76, "work_function_eV": 4.58, "largest_move_of_a_slab_atom_Å": 0.15, "the_last_copy's_wavenumbers_cm-1": "257 289 315 440 466 586 961 1130 2932", "structure_Å": "C 8.95 6.41 0.03; C 10.07 6.54 0.88; H 9.99 6.52 1.98; C 2.69 3.01 0.14; C 3.82 3.12 0.98; H 3.78 3.12 2.08; C 9.53 1.02 0.03; C 10.65 1.15 0.88; H 10.58 1.13 1.98; C 2.11 8.40 0.14; C 3.24 8.51 0.98; H 3.19 8.51 2.08"}}, {"copies": 6, "per_nm²": 4.4, "each_further_copy_eV": {"rev-vdW-DF2": 1.84, "r²SCAN+rVV10": 2.1, "optB88-vdW": 1.97, "RPBE": 2.72, "range": "0.88 eV, 41% of their mean size (0.26 eV without RPBE)", "signs": "agree"}, "mean_of_all_copies_eV": {"rev-vdW-DF2": 1.6, "r²SCAN+rVV10": 1.82, "optB88-vdW": 1.71, "RPBE": 2.41}, "in_rev-vdW-DF2": {"copies_by_their_bonds": {"C to 2 Ru; C to 3 Ru": 6}, "bonds_to_the_slab_Å": {"C–Ru": "2.01 to 2.17"}, "to_the_nearest_other_copy_Å": "2.79 to 2.86", "mean_bader_charge_e": -0.71, "work_function_eV": 4.44, "largest_move_of_a_slab_atom_Å": 0.23, "the_last_copy's_wavenumbers_cm-1": "286 328 382 436 471 656 963 1144 2954", "structure_Å": "C 9.25 3.58 0.06; C 10.37 3.70 0.90; H 10.29 3.64 2.00; C 8.59 9.23 0.03; C 9.71 9.37 0.88; H 9.61 9.42 1.98; C 8.89 6.42 0.00; C 9.99 6.54 0.90; H 9.85 6.52 2.00; C 2.11 8.40 0.20; C 3.22 8.52 1.08; H 3.10 8.51 2.18; C 2.40 5.63 0.15; C 3.53 5.69 1.01; H 3.46 5.63 2.11; C 3.00 0.41 0.18; C 4.10 0.56 1.05; H 4.02 0.60 2.14"}}, {"copies": 8, "per_nm²": 5.9, "each_further_copy_eV": {"rev-vdW-DF2": 2.04, "r²SCAN+rVV10": 2.32, "optB88-vdW": 2.21, "RPBE": 2.97, "range": "0.93 eV, 39% of their mean size (0.28 eV without RPBE)", "signs": "agree"}, "mean_of_all_copies_eV": {"rev-vdW-DF2": 1.71, "r²SCAN+rVV10": 1.95, "optB88-vdW": 1.83, "RPBE": 2.55}, "in_rev-vdW-DF2": {"copies_by_their_bonds": {"C to 2 Ru; C to 3 Ru": 8}, "bonds_to_the_slab_Å": {"C–Ru": "2.02 to 2.11"}, "to_the_nearest_other_copy_Å": "2.71", "mean_bader_charge_e": -0.67, "work_function_eV": 4.31, "largest_move_of_a_slab_atom_Å": 0.21, "the_last_copy's_wavenumbers_cm-1": "364 422 434 500 508 747 985 1130 2938", "structure_Å": "C 9.21 3.73 0.02; C 10.32 3.85 0.91; H 10.18 3.83 2.01; C 9.50 1.03 0.02; C 10.61 1.15 0.91; H 10.47 1.14 2.01; C 8.62 9.12 0.02; C 9.73 9.24 0.91; H 9.59 9.22 2.01; C 8.92 6.42 0.02; C 10.02 6.54 0.91; H 9.88 6.53 2.01; C 2.10 8.41 0.19; C 3.23 8.53 1.06; H 3.11 8.52 2.15; C 2.40 5.71 0.19; C 3.52 5.84 1.06; H 3.41 5.82 2.16; C 2.69 3.02 0.19; C 3.81 3.14 1.06; H 3.70 3.13 2.15; C 2.98 0.32 0.19; C 4.11 0.45 1.06; H 3.99 0.43 2.16"}}, {"copies": 10, "per_nm²": 7.4, "each_further_copy_eV": {"rev-vdW-DF2": 2.46, "r²SCAN+rVV10": 2.69, "optB88-vdW": 2.54, "RPBE": 3.25, "range": "0.79 eV, 29% of their mean size (0.23 eV without RPBE)", "signs": "agree"}, "mean_of_all_copies_eV": {"rev-vdW-DF2": 1.86, "r²SCAN+rVV10": 2.09, "optB88-vdW": 1.98, "RPBE": 2.69}, "in_rev-vdW-DF2": {"copies_by_their_bonds": {"C to 2 Ru; C to 3 Ru": 10}, "bonds_to_the_slab_Å": {"C–Ru": "1.92 to 2.21"}, "to_the_nearest_other_copy_Å": "2.68 to 2.80", "mean_bader_charge_e": -0.65, "work_function_eV": 4.08, "largest_move_of_a_slab_atom_Å": 0.3, "the_last_copy's_wavenumbers_cm-1": "358 423 430 498 514 715 994 1160 2931", "structure_Å": "C 2.90 0.32 0.18; C 3.97 0.44 1.09; H 3.81 0.49 2.17; C 7.40 -0.82 0.93; C 6.92 0.31 1.49; H 6.96 0.76 2.48; C 2.59 3.00 0.16; C 3.66 3.12 1.07; H 3.52 3.04 2.16; C 9.02 6.44 0.01; C 10.08 6.55 0.95; H 9.90 6.54 2.03; C 8.73 9.11 0.00; C 9.78 9.24 0.94; H 9.60 9.22 2.03; C 6.76 5.08 0.94; C 6.55 3.86 1.48; H 6.66 3.42 2.47; C 9.27 3.72 0.01; C 10.34 3.84 0.94; H 10.18 3.83 2.03; C 9.55 1.05 0.01; C 10.63 1.15 0.94; H 10.47 1.12 2.03; C 3.28 5.79 0.47; C 1.90 5.66 0.76; H 1.52 5.62 1.80; C 2.04 8.40 0.18; C 3.14 8.47 1.08; H 3.02 8.33 2.17"}}, {"copies": 11, "per_nm²": 8.1, "each_further_copy_eV": {"rev-vdW-DF2": 3.59, "r²SCAN+rVV10": 3.96, "optB88-vdW": 3.64, "RPBE": 4.36, "range": "0.77 eV, 20% of their mean size (0.37 eV without RPBE)", "signs": "agree"}, "mean_of_all_copies_eV": {"rev-vdW-DF2": 2.02, "r²SCAN+rVV10": 2.26, "optB88-vdW": 2.13, "RPBE": 2.84}, "in_rev-vdW-DF2": {"copies_by_their_bonds": {"C to 2 Ru; C to 3 Ru": 10, "C to 1 Ru; C to 3 Ru": 1}, "bonds_to_the_slab_Å": {"C–Ru": "1.92 to 2.21"}, "to_the_nearest_other_copy_Å": "2.66 to 2.79", "mean_bader_charge_e": -0.62, "work_function_eV": 3.93, "largest_move_of_a_slab_atom_Å": 0.34, "the_last_copy_is_bonded": "C to 1 Ru; C to 3 Ru", "the_last_copy's_wavenumbers_cm-1": "148 286 305 388 501 573 788 1460 3152", "structure_Å": "C 2.03 8.42 0.19; C 3.11 8.56 1.09; H 2.95 8.61 2.18; C 9.22 3.74 -0.02; C 10.23 3.85 0.95; H 10.05 3.84 2.04; C 2.69 2.99 0.14; C 3.71 3.15 1.11; H 3.51 3.20 2.19; C 8.68 9.12 0.01; C 9.75 9.21 0.94; H 9.59 9.18 2.03; C 9.60 1.02 0.01; C 10.62 1.08 0.99; H 10.43 0.97 2.07; C 2.96 0.32 0.20; C 4.04 0.43 1.12; H 3.89 0.34 2.21; C 6.54 7.30 0.93; C 6.05 8.43 1.49; H 6.09 8.90 2.47; C 7.12 1.90 0.93; C 6.65 3.04 1.48; H 6.70 3.52 2.45; C 2.45 5.77 0.17; C 3.48 5.84 1.15; H 3.29 5.74 2.23; C 9.00 6.41 0.00; C 10.05 6.56 0.95; H 9.86 6.57 2.03; C 0.34 4.12 1.09; C 0.12 3.13 1.94; H 0.20 2.82 2.98"}}, {"copies": 12, "per_nm²": 8.9, "each_further_copy_eV": {"rev-vdW-DF2": 3.51, "r²SCAN+rVV10": 3.77, "optB88-vdW": 3.6, "RPBE": 4.41, "range": "0.90 eV, 24% of their mean size (0.26 eV without RPBE)", "signs": "agree"}, "mean_of_all_copies_eV": {"rev-vdW-DF2": 2.14, "r²SCAN+rVV10": 2.39, "optB88-vdW": 2.25, "RPBE": 2.97}, "in_rev-vdW-DF2": {"copies_by_their_bonds": {"C to 2 Ru; C to 3 Ru": 12}, "bonds_to_the_slab_Å": {"C–Ru": "1.91 to 2.38"}, "to_the_nearest_other_copy_Å": "2.53 to 2.76", "mean_bader_charge_e": -0.61, "work_function_eV": 3.93, "largest_move_of_a_slab_atom_Å": 0.35, "the_last_copy's_wavenumbers_cm-1": "204 259 348 420 500 742 847 1472 3159", "structure_Å": "C 9.25 3.76 -0.03; C 10.25 3.85 0.96; H 10.07 3.81 2.05; C 9.62 1.05 -0.01; C 10.60 1.19 1.01; H 10.38 1.16 2.08; C 8.67 9.15 -0.03; C 9.66 9.24 0.96; H 9.48 9.20 2.05; C 9.04 6.44 -0.01; C 10.02 6.58 1.01; H 9.79 6.55 2.08; C 2.19 8.37 0.14; C 3.20 8.53 1.11; H 3.02 8.59 2.20; C 2.48 5.75 0.21; C 3.52 5.83 1.16; H 3.36 5.73 2.25; C 2.78 2.98 0.14; C 3.78 3.14 1.11; H 3.60 3.20 2.20; C 3.06 0.36 0.21; C 4.11 0.44 1.16; H 3.94 0.34 2.25; C 6.59 7.27 0.94; C 6.12 8.41 1.48; H 6.15 8.89 2.46; C 7.17 1.88 0.94; C 6.71 3.02 1.48; H 6.74 3.50 2.46; C -0.48 9.89 1.27; C 0.06 8.70 1.51; H 0.71 8.24 2.25; C 0.11 4.50 1.27; C 0.65 3.31 1.51; H 1.30 2.85 2.25"}}, {"copies": 14, "per_nm²": 10.3, "each_further_copy_eV": {"rev-vdW-DF2": 3.71, "r²SCAN+rVV10": 4.07, "optB88-vdW": 3.74, "RPBE": 4.52, "range": "0.81 eV, 20% of their mean size (0.36 eV without RPBE)", "signs": "agree"}, "mean_of_all_copies_eV": {"rev-vdW-DF2": 2.36, "r²SCAN+rVV10": 2.63, "optB88-vdW": 2.46, "RPBE": 3.19}, "in_rev-vdW-DF2": {"copies_by_their_bonds": {"C to 2 Ru; C to 3 Ru": 9, "C to 1 Ru; C to 3 Ru": 3, "C to 3 Ru (×2)": 2}, "bonds_to_the_slab_Å": {"C–Ru": "1.93 to 2.35"}, "to_the_nearest_other_copy_Å": "2.40 to 2.77", "mean_bader_charge_e": -0.59, "work_function_eV": 3.6, "largest_move_of_a_slab_atom_Å": 0.55, "the_last_copy_is_bonded": "C to 3 Ru (×2)", "the_last_copy's_wavenumbers_cm-1": "226 369 455 534 579 725 987 1250 2992", "structure_Å": "C 8.91 6.43 -0.09; C 9.77 6.51 1.02; H 9.43 6.47 2.05; C 2.44 5.73 0.11; C 3.36 5.87 1.16; H 3.08 5.82 2.23; C 6.10 10.16 0.81; C 6.00 8.89 1.39; H 6.47 8.60 2.34; C 7.11 2.14 0.98; C 6.28 2.06 2.03; H 6.27 2.08 3.12; C 9.29 3.75 0.02; C 10.21 3.82 1.08; H 9.94 3.69 2.14; C 2.69 2.98 0.16; C 3.64 3.13 1.20; H 3.37 3.16 2.27; C 8.68 9.10 -0.03; C 9.57 9.22 1.05; H 9.28 9.30 2.10; C 2.14 8.40 0.11; C 3.08 8.46 1.16; H 2.79 8.46 2.22; C 0.19 6.84 1.00; C -0.63 6.75 2.03; H -0.75 6.74 3.11; C 9.64 1.03 0.03; C 10.57 1.15 1.09; H 10.31 1.12 2.16; C 2.98 0.35 0.16; C 3.94 0.41 1.20; H 3.68 0.33 2.27; C 0.36 4.06 1.09; C 0.16 3.06 1.95; H 0.28 2.77 2.98; C -0.26 9.58 1.08; C -0.68 10.51 1.94; H -0.62 10.85 2.97; C 6.66 4.86 0.80; C 6.31 6.09 1.37; H 6.72 6.47 2.32"}}, {"copies": 15, "per_nm²": 11.1, "mean_of_all_copies_eV": {"rev-vdW-DF2": 2.49, "r²SCAN+rVV10": 2.77, "optB88-vdW": 2.57, "RPBE": 3.3}, "in_rev-vdW-DF2": {"copies_by_their_bonds": {"C to 2 Ru; C to 3 Ru": 11, "C to 1 Ru; C to 3 Ru": 3, "C to 1 Ru": 1}, "bonds_to_the_slab_Å": {"C–Ru": "1.93 to 2.23"}, "to_the_nearest_other_copy_Å": "2.41 to 2.75", "mean_bader_charge_e": -0.56, "work_function_eV": 3.98, "largest_move_of_a_slab_atom_Å": 0.91, "the_last_copy_is_bonded": "C to 1 Ru", "the_last_copy's_wavenumbers_cm-1": "105 110 363 395 399 553 559 1997 3368", "structure_Å": "C 8.90 6.43 -0.10; C 9.78 6.51 0.99; H 9.45 6.47 2.04; C 2.47 5.73 0.12; C 3.34 5.82 1.23; H 2.99 5.66 2.26; C 6.06 10.16 0.84; C 6.29 8.91 1.42; H 6.91 8.70 2.30; C 7.10 2.14 0.98; C 6.27 2.06 2.03; H 6.25 2.07 3.12; C 9.27 3.75 0.02; C 10.20 3.82 1.07; H 9.95 3.71 2.13; C 2.68 2.97 0.15; C 3.62 3.11 1.20; H 3.35 3.13 2.26; C 8.66 9.09 -0.04; C 9.57 9.22 1.03; H 9.29 9.28 2.09; C 2.18 8.40 0.12; C 3.05 8.51 1.22; H 2.68 8.60 2.25; C 0.20 6.84 0.99; C -0.62 6.74 2.01; H -0.75 6.73 3.09; C 9.62 1.03 0.04; C 10.56 1.15 1.09; H 10.31 1.12 2.16; C 2.96 0.36 0.15; C 3.92 0.43 1.19; H 3.66 0.35 2.26; C 0.36 4.06 1.08; C 0.15 3.07 1.94; H 0.28 2.76 2.97; C -0.26 9.58 1.07; C -0.69 10.50 1.94; H -0.64 10.82 2.97; C 6.62 4.85 0.83; C 6.58 6.11 1.41; H 7.15 6.45 2.29; C 4.78 7.33 2.90; C 4.74 7.33 4.12; H 4.69 7.33 5.19"}}, {"copies": 16, "per_nm²": 11.8, "mean_of_all_copies_eV": {"rev-vdW-DF2": 2.7, "r²SCAN+rVV10": 2.98, "optB88-vdW": 2.77, "RPBE": 3.49}, "in_rev-vdW-DF2": {"copies_by_their_bonds": {"C to 2 Ru; C to 3 Ru": 11, "C to 1 Ru; C to 3 Ru": 3, "C to 1 Ru": 2}, "bonds_to_the_slab_Å": {"C–Ru": "1.92 to 2.23"}, "to_the_nearest_other_copy_Å": "2.41 to 2.75", "mean_bader_charge_e": -0.53, "work_function_eV": 4.0, "largest_move_of_a_slab_atom_Å": 0.76, "the_last_copy_is_bonded": "C to 2 Ru; C to 3 Ru", "the_last_copy's_wavenumbers_cm-1": "417 447 490 545 580 799 1020 1238 3019", "structure_Å": "C -0.26 9.58 1.06; C -0.68 10.50 1.93; H -0.60 10.84 2.96; C 0.35 4.07 1.07; C 0.17 3.06 1.93; H 0.32 2.76 2.96; C 6.34 10.25 0.90; C 6.17 9.02 1.43; H 6.37 8.56 2.39; C 8.89 6.43 -0.09; C 9.76 6.51 1.00; H 9.43 6.46 2.04; C 4.33 10.15 2.73; C 4.35 10.20 3.95; H 4.36 10.26 5.02; C 2.97 0.35 0.11; C 3.85 0.47 1.19; H 3.51 0.53 2.23; C 2.68 2.99 0.11; C 3.56 3.06 1.19; H 3.24 2.92 2.23; C 6.92 4.82 0.89; C 6.50 5.99 1.42; H 6.61 6.48 2.38; C 0.19 6.84 0.99; C -0.64 6.75 2.02; H -0.76 6.74 3.09; C 4.93 4.50 2.74; C 4.95 4.47 3.96; H 4.97 4.42 5.03; C 2.14 8.42 0.12; C 3.03 8.41 1.20; H 2.73 8.21 2.24; C 2.44 5.71 0.12; C 3.30 5.92 1.21; H 2.96 6.05 2.24; C 9.66 1.05 0.01; C 10.57 1.15 1.09; H 10.29 1.12 2.15; C 7.07 2.13 0.97; C 6.25 2.05 2.03; H 6.20 2.06 3.11; C 8.65 9.10 -0.04; C 9.56 9.22 1.03; H 9.27 9.28 2.09; C 9.32 3.74 -0.01; C 10.21 3.82 1.07; H 9.93 3.70 2.12"}}], "denser_layers": "The search stopped once further copies bound over 3.5 eV more weakly than a lone one on PET-MAD. Beyond 15 in the cell further copies bind over 3.5 eV more weakly than a lone one in rev-vdW-DF2, so those rows are forced packings. A real layer may saturate well before that, or take up more by rebuilding the face further.", "lower_structures": ["In rev-vdW-DF2, with 14 in the cell, a start in which two copies came within bonding distance ended 1.69 eV a cell lower, so that layer is at best metastable.", "In rev-vdW-DF2, with 16 in the cell, a start in which two copies came within bonding distance ended 2.20 eV a cell lower, so that layer is at best metastable."], "whether_the_methods_agree_on_further_copies": {"margin_eV": 0.05, "on_each_member's_sign": {"agree": 8, "disagree": 0}, "on_each_pair's_order": {"agree": 27, "disagree": 1}}, "doubts": ["Some of these results are doubtful; see the notes after them."], "notes_on_the_results": {"doubts": ["With 15 in the cell, atoms of the slab move by up to 0.9 Å, which the listed structures don't show. So those energies include a lifting of atoms or a rebuilding of the face, which wasn't searched for itself. They can lie several eV a cell above the lowest, so no further copy's energy is listed between such a row and the next."]}, "run_times": ["a search for a fragment's layers with the learned potential PET-MAD (128 atoms): 4,205 s on 16 vCPUs (AMD EPYC).", "anneals by molecular dynamics, and relaxations with a learned potential, and not DFT, 10 runs (83 to 128 atoms): 34 to 111 s each on one shared H100.", "relaxations with a learned potential, and not DFT, 10 runs (83 to 128 atoms): 1 to 2 s each on one shared H100.", "rev-vdW-DF2 relaxation of a slab in our DFT code, 40 runs (80 to 128 atoms): 45 to 470 s each on 16 vCPUs (AMD EPYC, Intel Xeon).", "rev-vdW-DF2 single point on a slab in our DFT code, with a search for lower electronic states, 12 runs (80 to 128 atoms): 31 to 820 s each on 16 vCPUs (AMD EPYC, Intel Xeon).", "r²SCAN+rVV10 single point on a slab in our DFT code, with a search for lower electronic states, 11 runs (80 to 128 atoms): 170 to 513 s each on 16 vCPUs (AMD EPYC).", "optB88-vdW single point on a slab in our DFT code, with a search for lower electronic states, 11 runs (80 to 128 atoms): 45 to 171 s each on 16 vCPUs (AMD EPYC).", "RPBE single point on a slab in our DFT code, with a search for lower electronic states, 11 runs (80 to 128 atoms): 39 to 116 s each on 16 vCPUs (AMD EPYC).", "rev-vdW-DF2 force constants of an adsorbate by finite differences in our DFT code, 10 runs (83 to 128 atoms): 428 to 850 s each on 16 vCPUs (AMD EPYC)."]}